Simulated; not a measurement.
{"material": "amorphous La₄₁Si₄₀Zr₁₉ oxide", "nominal_atomic_percent": {"La": 14.67, "O": 64.22, "Si": 14.31, "Zr": 6.8}, "how_its_cells_were_made": "The learned potential PET-MAD-S 1.6 cooled 6 melts of about 100 atoms (starting temperature 3800 to 4400 K) at 84 to 97 K/ps, with its pressure corrected to DFT's, to 45% of their starting temperature, and then to 300 K in a few ps. VASP, in r²SCAN+rVV10 without spin, then relaxed each glass's atoms and volume at 0 K. Springs kept the hot anions from pairing. So fast a quench leaves more disorder than a real glass has, and the composition may really crystallise or unmix.", "cells": 6, "density": {"method": "The volume that VASP's r²SCAN+rVV10 gave after the learned potential's quench.", "known_error": "It was 4% from the measured density (root mean square) in 45 oxide glasses and dense films.", "g_per_cm3": 4.84}, "thermal_conductivity": {"method": "Calculated by the harmonic theory of Allen and Feldman, in r²SCAN+rVV10 without spin, by our plane-wave PAW DFT code. That relaxed each cell's atoms again at its volume, to 0.003 eV/Å, and found its force constants by perturbation theory, at 500 eV and Γ. They were interpolated to 4×4×4 wavevectors, with the long-ranged forces of the Born charges. A mode's diffusivity sums its couplings to the others by the heat flux, and we gave that sum's delta function a Gaussian's standard deviation of 1 to 1.1 meV, which is four spacings of the lower half of the modes. The modes have Bose–Einstein statistics, and the structure is frozen at every temperature. Anharmonicity, the long free paths of sound waves, any electrons' heat and a film's interfaces are left out.", "known_error": "It usually reads low, and it failed its check on films. For about 55 bulk oxide glasses at room temperature, it gave a median 0.8 of the measured value, and 0.65 to 1.1 for eight in ten. About a quarter of those were measured as diffusivities, which we multiplied by our own heat capacities. For 19 oxide and nitride films the median was 0.8 too, but that range was 0.5 to 1.6, and it predicted the changes between one laboratory's films no better than assuming none. In–Zn and In–Ga–Zn oxides read 0.45 to 0.75, and no oxide of Hf or Zr could be checked. Other temperatures are nearly unchecked, and the cold values can be much lower still, as Si₃N₄'s was at 100 K.", "numerical_tests": "In tests on three to fourteen oxide cells each, other k-points, a higher cutoff or HSE06 moved the value at 300 K by under 2%. Twice the atoms moved Al₂O₃'s by 2%, and SiO₂'s by −1 ± 8%. VASP's force constants, with our own sum, agreed within 3% in two cells.", "cautions": ["Some of these results are doubtful; see the notes after them."], "at_300_k_w_per_m_k": 0.657, "its_standard_error_over_the_cells": 0.01, "by_cell_at_300_k_w_per_m_k": {"1": 0.667, "2": 0.671, "3": 0.62, "4": 0.687, "5": 0.641, "6": 0.658}, "thermal_diffusivity_at_300_k_mm2_per_s": 0.311, "by_temperature_w_per_m_k": {"100 K": 0.365, "150 K": 0.483, "200 K": 0.562, "250 K": 0.617, "300 K": 0.657, "400 K": 0.709, "500 K": 0.74, "600 K": 0.759}, "notes_on_the_results": {"cautions": ["In cell 1, some interpolated modes away from Γ are imaginary, and are left out."]}}, "minimum_thermal_conductivity": {"method": "Cahill and Pohl's formula, for comparison, with the speeds of sound from Voigt's averages of VASP's r²SCAN+rVV10 elastic constants. For those a learned potential proposed how the ions follow a strain.", "known_error": "For about 75 oxides and nitrides, the value at 300 K was a median 1.0 times the measured one, and 0.7 to 1.6 for eight in ten. Such cells' Young's moduli average about a fifth under the measured ones, so the speeds are probably a tenth low.", "longitudinal_and_transverse_speeds_km_per_s": [5.1, 2.65], "at_300_k_w_per_m_k": 0.89, "at_high_temperature_w_per_m_k": 0.99}, "thermodynamics": {"method": "Our harmonic sums over the same r²SCAN+rVV10 modes of our DFT code, at constant volume.", "known_error": "They weren't checked against measurements. They leave out anharmonicity, expansion, the glass transition and the configurational entropy.", "heat_capacity_j_per_g_k": {"100 K": 0.192, "150 K": 0.28, "200 K": 0.347, "250 K": 0.398, "300 K": 0.437, "400 K": 0.492, "500 K": 0.526, "600 K": 0.547}, "vibrational_entropy_at_300_k_j_per_k_and_mole_of_atoms": 19.7, "zero_point_energy_mev_per_atom": 76.4}, "vibrations": {"method": "Our sums over the same harmonic r²SCAN+rVV10 modes and Allen–Feldman diffusivities of our DFT code, with the cells pooled. A participation ratio is 1 where all atoms share a mode's energy equally.", "known_error": "They weren't checked against measurements. In four cells of various glasses, VASP's wavenumbers agreed within about 5 cm⁻¹ (root mean square). So small a cell describes the lowest band poorly, and overstates a localised mode's participation ratio.", "columns": ["per cent of the modes", "their mean diffusivity in mm²/s", "per cent of the conductivity at 300 K", "their mean participation ratio at Γ", "per cent of the infrared intensity at Γ, by the Born charges of every cell"], "by_wavenumber_per_cm": {"0 to 100": [10.1, 0.551, 24.6, 0.2, 1.5], "100 to 200": [18.4, 0.368, 29.1, 0.36, 7.8], "200 to 300": [16.8, 0.27, 18.1, 0.4, 13.4], "300 to 400": [12.3, 0.24, 10.6, 0.33, 11.0], "400 to 500": [11.6, 0.236, 8.4, 0.34, 12.9], "500 to 600": [8.9, 0.246, 5.7, 0.32, 9.4], "600 to 700": [3.7, 0.127, 1.0, 0.14, 4.3], "700 to 800": [2.2, 0.041, 0.2, 0.07, 2.7], "800 to 900": [5.6, 0.079, 0.6, 0.1, 13.9], "900 to 1000": [7.3, 0.164, 1.2, 0.14, 16.1], "1000 to 1100": [2.9, 0.196, 0.5, 0.1, 5.9], "1100 to 1200": [0.3, 0.069, 0.0, 0.03, 1.1]}}, "dielectric_response": {"method": "Perturbation theory in r²SCAN+rVV10 by our DFT code, on a shifted 2×2×2 mesh, with the ions' part from the harmonic modes at Γ. One soft mode can dominate that part in a cell, so these are medians over every cell.", "known_error": "These weren't themselves checked against measurements. In 356 oxide cells both constants were a median 2% above those of a method in VASP, whose static constant erred by about 25% against measured oxides. That one was 1.6 to 1.8 times too high for five of nine films with much La or Zr, and only 0.4 to 0.6 of the four highest measured constants, those of Nb₂O₅, SrTa₂O₆, LaLuO₃ and a bismuth borate.", "electronic_dielectric_constant": 3.53, "static_dielectric_constant": 16.3, "mean_born_charges_e": {"La": 4.11, "O": -2.18, "Si": 3.27, "Zr": 4.79}}, "run_times": ["r²SCAN+rVV10 relaxation, perturbation theory with a field and Allen–Feldman sums in our DFT code, 6 runs (98 to 103 atoms): 497 to 709 s each on 16 vCPUs (AMD EPYC)."]}